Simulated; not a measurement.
{"material": "amorphous ZrO₂", "defect": "Ag in place of Zr", "method": "These results are calculated by density functional theory, in the hybrid HSE06 unless a key names another functional. The film is modelled by 6 periodic cells, with no surface, which were chosen from 12 for a low energy and a wide gap. First the learned potential PET-MAD-S 1.6 quenched them from the melt at about 70 K/ps, with springs to keep hot anions from pairing. r²SCAN then aged each by keeping whichever of over 100 local disturbances lowered it, and r²SCAN+rVV10 relaxed it to zero stress. Plain r²SCAN then relaxed its atoms once more. Each site is a random Zr atom of a cell. The film only relaxes about the defect, and isn't melted or annealed with it, so an impurity that was there during growth may be bonded otherwise. Our plane-wave PAW DFT code relaxed each charge at fixed volume and spin, first in r²SCAN (500 eV) from distorted starts and from the neighbouring charges' structures, and then in HSE06 (450 eV) from the best of those, at Γ. Spin–orbit coupling and zero-point motion are left out. Charged cells have Kumagai and Oba's correction, and vertical levels that of Gake et al., both in our own code, with the film's dielectric constants from perturbation theory in r²SCAN, at Γ in one to three of its cells.", "known_error": "In our tests, mostly on vacancies, H and main-group guests in oxides and nitrides, a site's thermodynamic level in HSE06 moved by 0.05 eV in VASP at the same structures (root mean square), by 0.2 in a cell four times as large, and by 0.2 with 60% more starts, which moved a mean of six sites by 0.1. Most hardly moved, and a few by 1 eV or more. Those starts moved HSE06's vertical levels by 0.4 eV, and formation energies in both HSE06 and r²SCAN by 0.2, apart from two sites in Si₃N₄. Where we compared them, HSE06's gaps of such cells lay from about 1.5 eV under measured ones (SiO₂ and AlN) to about 1 over (Nb₂O₅), so whether a level near an edge is in a real film's gap isn't settled.", "check_against_measurements": "In HSE06, eleven vertical levels in amorphous oxides were 0.9 eV from measured absorption, photoemission and detrapping energies (root mean square), which misses our bar of 0.6, though an absorption also has the attraction that these leave out. The error in a change was 1.2 eV, against 2.1 for predicting none. HSE06's thermodynamic levels in two silicate glasses failed against redox potentials in melts: under 80% of pairs were in order, and changes were worse than predicting none. A melt compensates each charge and these cells don't, and the errors follow the defect's charge, by about 1 eV for each unit.", "definitions": "A level is the Fermi level at which two relaxed charges are equal in energy, whatever barrier lies between them. A vertical level keeps the atoms of its first charge, and has no attraction between electron and hole. Each method's edges are its own highest filled and lowest empty levels of the same cell with nothing added. They can be tail states, and they and the film's own traps can lie on the miscoordinated atoms that a fast quench leaves. U is the level at which a charge gains an electron less that at which it loses one. It is given only at sites where every carrier is on or beside the defect, and the spin on the Ag changes in both steps with no bond between anions made or broken, so its mean needn't be the difference of the mean levels. A carrier counts as spread if under about half of it lies in a sphere of 15 atoms' volume. So small a cell can't hold a shallow, hydrogen-like state. A state with no unpaired electron is spin-restricted. Each method has its own state of each charge, which is the lowest that it found, except that one with a spread carrier has to be 0.7 eV lower to count, and one with a carrier trapped elsewhere 0.5 eV. Charges that weren't tried can be lower, as the film itself can trap further carriers. A bond is any contact within 0.45 Å of the covalent radii's sum that no third atom bridges at over 80°. Formation energies have the Fermi level at the method's own valence edge, and exchange atoms with fcc Ag and ω-Zr. They leave out what the glass itself gained, where undoing the defect shows a gain. If the Ag held all the change, its formal valence would be the charge plus 4. An atom's spin or share is that in its Voronoi cell.", "charges_tried": ["0", "−1", "−2", "−3"], "site": "2 of 6", "place_angstrom": [8.24, 5.58, 8.99], "bonds_of_the_Zr_that_was_there_in_r2scan": "O at 2.00, O at 2.05, O at 2.18, O at 2.26, O at 2.27, O at 2.31, O at 2.34, O at 2.45 Å", "the_host_cells_atoms_by_number_of_bonds_in_r2scan": {"O": {"2": 3, "3": 43, "4": 26}, "Zr": {"5": 1, "6": 15, "7": 16, "8": 4}}, "structure_before_relaxing_made_from_the_r2scan_host": {"lattice_angstrom": [[10.861, 0.151, -0.11], [0.15, 10.76, 0.045], [-0.113, 0.045, 11.464]], "positions_angstrom": {"O1": [0.73, 4.31, 7.29], "O2": [6.19, 6.11, 2.67], "O3": [8.78, 1.59, 7.95], "O4": [4.35, 8.71, 2.46], "O5": [4.2, 3.57, 3.59], "O6": [9.13, 3.8, 9.23], "O7": [7.6, 9.47, 9.8], "O8": [1.07, 7.69, 3.89], "O9": [5.86, 8.81, 6.15], "O10": [7.68, 1.45, 10.52], "O11": [7.83, 4.8, 4.19], "O12": [6.76, 4.52, 10.33], "O13": [4.13, 9.44, 11.27], "O14": [4.54, 1.29, 11.32], "O15": [1.92, 7.58, 10.97], "O16": [0.41, 2.26, 9.18], "O17": [2.06, 2.89, 0.31], "O18": [6.11, 3.83, 1.19], "O19": [1.89, 5.22, 5.14], "O20": [6.24, 3.5, 5.52], "O21": [0.19, 0.56, 0.43], "O22": [4.6, 7.07, 7.99], "O23": [7.41, 7.14, 4.8], "O24": [0.77, 10.2, 3.79], "O25": [3.66, 10.44, 4.67], "O26": [0.07, 10.2, 6.84], "O27": [3.08, 10.4, 7.68], "O28": [3.69, 4.33, 6.91], "O29": [3.76, 1.9, 5.94], "O30": [10.2, -0.07, 9.42], "O31": [2.92, 2.02, 8.66], "O32": [1.68, 2.32, 4.25], "O33": [6.6, 6.89, 9.81], "O34": [0.8, 1.76, 6.66], "O35": [5.22, 6.02, 5.3], "O36": [10.17, 5.62, 4.28], "O37": [10.24, 1.79, 2.98], "O38": [8.07, 9.63, 7.39], "O39": [2.84, 6.3, 2.16], "O40": [9.06, 10.29, 1.9], "O41": [8.75, 6.04, 10.92], "O42": [6.71, 9.46, 3.83], "O43": [2.85, 5.44, 9.22], "O44": [2.15, 10.86, 10.16], "O45": [7.63, 2.49, 3.04], "O46": [9.8, 7.99, 6.16], "O47": [0.65, 5.04, 10.47], "O48": [8.58, 4.92, 1.79], "O49": [0.96, 8.74, 9.03], "O50": [7.55, 6.92, 7.42], "O51": [1.6, 6.89, 7.17], "O52": [6.26, 4.65, 7.89], "O53": [5.37, 1.07, 2.92], "O54": [9.03, 4.99, 6.86], "O55": [10.57, 6.73, 1.85], "O56": [10.1, 6.87, 8.51], "O57": [10.09, 3.06, 0.39], "O58": [6.09, 0.96, 6.67], "O59": [9.24, 8.35, 3.64], "O60": [0.41, 4.04, 2.4], "O61": [6.71, 10.44, 1.16], "O62": [7.72, 7.58, 1.28], "O63": [10.16, 8.82, 0.2], "O64": [8.83, 10.87, 4.72], "O65": [4.8, 6.33, 11.43], "O66": [9.67, 2.81, 5.3], "O67": [4.3, 3.73, 10.22], "O68": [3.55, 7.81, 4.91], "O69": [1.77, 8.99, 1.58], "O70": [2.76, 0.76, 2.15], "O71": [5.67, 1.89, 8.96], "O72": [5.43, 10.08, 8.53], "Zr73": [6.92, 5.76, 0.53], "Zr74": [5.48, 7.71, 4.08], "Zr75": [2.1, 3.29, 6.04], "Zr76": [3.45, 6.35, 6.39], "Zr77": [9.7, 1.86, 10.3], "Zr78": [2.2, 3.52, 9.95], "Zr79": [5.98, 2.73, 10.94], "Zr80": [10.01, 8.99, 7.95], "Zr81": [4.66, 10.47, 6.44], "Zr82": [8.51, 6.56, 3.11], "Zr83": [-0.11, 6.03, 6.3], "Zr84": [7.44, 0.43, 2.96], "Zr85": [0.94, 1.93, 1.68], "Zr86": [4.92, 5.52, 9.45], "Zr87": [8.14, 9.26, 0.3], "Zr88": [8.09, 9.03, 5.37], "Zr89": [9.41, 3.56, 3.41], "Zr90": [4.7, 10.61, 1.38], "Zr91": [6.38, 8.25, 8.31], "Zr92": [7.22, 0.53, 8.55], "Zr93": [1.25, 6.65, 9.27], "Zr94": [5.25, 2.88, 7.09], "Zr95": [7.05, 5.39, 6.02], "Zr96": [2.51, 9.1, 3.61], "Zr97": [10.63, 8.91, 2.32], "Zr98": [10.33, 5.08, 0.46], "Zr99": [10.6, 0.93, 4.9], "Zr100": [3.9, 0.38, 9.58], "Zr101": [9.94, 3.18, 7.4], "Zr102": [0.9, 9.53, 11.03], "Zr103": [3.56, 7.54, 0.77], "Zr104": [1.12, 0.43, 8.23], "Zr105": [6.09, 3.96, 3.24], "Zr106": [1.28, 5.77, 3.23], "Zr107": [3.61, 1.68, 3.81], "Ag108": [8.24, 5.58, 8.99]}}, "gap_in_hse06_ev": 5.35, "gap_in_r2scan_ev": 4.2, "levels": [{"charges": "0/−1", "above_valence_edge_in_hse06_ev": 0.93, "below_conduction_edge_in_hse06_ev": 4.42, "above_valence_edge_in_r2scan_ev": 0.36, "notes_on_hse06": ["Here the spin changes on the atoms beside the Ag, and hardly on the Ag itself."]}, {"charges": "−1/−2", "above_valence_edge_in_hse06_ev": 1.88, "below_conduction_edge_in_hse06_ev": 3.47, "above_valence_edge_in_r2scan_ev": 1.36}, {"charges": "−2/−3", "above_valence_edge_in_hse06_ev": 2.64, "below_conduction_edge_in_hse06_ev": 2.71, "above_valence_edge_in_r2scan_ev": 2.0}], "vertical_levels": [{"from_charge": "0", "to_charge": "−1", "above_valence_edge_in_hse06_ev": 1.89, "below_conduction_edge_in_hse06_ev": 3.46}, {"from_charge": "−1", "to_charge": "−2", "above_valence_edge_in_hse06_ev": 3.19, "below_conduction_edge_in_hse06_ev": 2.16}, {"from_charge": "−2", "to_charge": "−1", "above_valence_edge_in_hse06_ev": 0.79, "below_conduction_edge_in_hse06_ev": 4.56}, {"from_charge": "−2", "to_charge": "−3", "above_valence_edge_in_hse06_ev": 3.85, "below_conduction_edge_in_hse06_ev": 1.5}, {"from_charge": "−3", "to_charge": "−2", "above_valence_edge_in_hse06_ev": 1.53, "below_conduction_edge_in_hse06_ev": 3.82}], "u_by_charge_in_hse06_ev": {"−2": 0.76}, "states_in_hse06": [{"charge": "0", "unpaired_electrons": 1, "carriers": "on or beside the defect", "lowest_of_the_charges_tried_at_fermi_levels": "below 0.93 eV", "formation_energy_in_r2scan_ev": 13.17, "bonds_of_the_added_Ag": "O at 1.93, O at 2.02, O at 2.04, O at 2.04, O at 2.36 Å", "atoms_with_most_spin": [{"atom": "O6", "spin": 0.79, "from_the_added_atom_angstrom": 1.9, "bonds": "Ag at 1.93, Zr at 2.26, Zr at 2.34 Å"}], "other_minima": [{"uncorrected_energy_over_this_in_hse06_ev": -0.31, "unpaired_electrons": 1, "carriers": "some trapped elsewhere in the film"}, {"uncorrected_energy_over_this_in_hse06_ev": 0.15, "unpaired_electrons": 3}, {"uncorrected_energy_over_this_in_hse06_ev": 0.16, "unpaired_electrons": 1}], "unpaired_electrons_tried_in_either_method": [1, 3], "starts": {"HSE06": 7, "r²SCAN": 19}, "largest_force_ev_per_angstrom": 0.04, "relaxed_positions_of_atoms_that_moved_over_0.15_angstrom": {"O3": [8.71, 1.78, 8.07], "O6": [9.29, 3.82, 9.32], "O28": [3.6, 4.29, 6.78], "O33": [6.3, 7.09, 10.04], "O41": [8.65, 6.02, 10.78], "O50": [7.58, 6.87, 7.62], "O51": [1.72, 6.95, 7.09], "O52": [5.96, 4.62, 7.82], "O56": [10.38, 6.98, 8.24], "O65": [4.68, 6.22, 11.56], "Zr83": [0.01, 6.15, 6.25], "Ag108": [8.59, 5.54, 8.8]}}, {"charge": "−1", "unpaired_electrons": 0, "carriers": "on or beside the defect", "lowest_of_the_charges_tried_at_fermi_levels": "above 0.93 eV and below 1.88 eV", "formation_energy_in_r2scan_ev": 13.52, "correction_included_in_hse06_ev": 0.1, "bonds_of_the_added_Ag": "O at 1.92, O at 2.04, O at 2.05, O at 2.08, O at 2.44 Å", "other_minima": [{"uncorrected_energy_over_this_in_hse06_ev": 0.18, "unpaired_electrons": 0}, {"uncorrected_energy_over_this_in_hse06_ev": 0.24, "unpaired_electrons": 2}], "unpaired_electrons_tried_in_either_method": [0, 2], "starts": {"HSE06": 3, "r²SCAN": 14}, "largest_force_ev_per_angstrom": 0.031, "relaxed_positions_of_atoms_that_moved_over_0.15_angstrom": {"O6": [9.43, 3.85, 9.32], "O12": [6.6, 4.56, 10.32], "O28": [3.58, 4.28, 6.74], "O33": [6.29, 7.1, 10.05], "O41": [8.63, 5.98, 10.8], "O50": [7.55, 6.84, 7.62], "O52": [5.93, 4.63, 7.82], "O56": [10.38, 6.97, 8.27], "O65": [4.68, 6.22, 11.57], "Zr75": [2.03, 3.31, 5.9], "Ag108": [8.54, 5.46, 8.82]}}, {"charge": "−2", "unpaired_electrons": 1, "carriers": "on or beside the defect", "lowest_of_the_charges_tried_at_fermi_levels": "above 1.88 eV and below 2.64 eV", "formation_energy_in_r2scan_ev": 14.88, "correction_included_in_hse06_ev": 0.35, "bonds_of_the_added_Ag": "O at 2.06, O at 2.10, O at 2.24, O at 2.29, O at 2.37 Å", "atoms_with_most_spin": [{"atom": "Ag108", "spin": 0.51}, {"atom": "O6", "spin": 0.17, "from_the_added_atom_angstrom": 2.1, "bonds": "Zr at 2.05, Ag at 2.06, Zr at 2.10 Å"}, {"atom": "O41", "spin": 0.13, "from_the_added_atom_angstrom": 2.1, "bonds": "Zr at 1.96, Ag at 2.10, Zr at 2.15 Å"}, {"atom": "O54", "spin": 0.12, "from_the_added_atom_angstrom": 2.2, "bonds": "Zr at 2.10, Zr at 2.16, Zr at 2.23, Ag at 2.24 Å"}], "unpaired_electrons_tried_in_either_method": [1], "starts": {"HSE06": 1, "r²SCAN": 12}, "largest_force_ev_per_angstrom": 0.011, "relaxed_positions_of_atoms_that_moved_over_0.15_angstrom": {"O6": [9.21, 3.64, 9.27], "O12": [6.61, 4.56, 10.34], "O28": [3.58, 4.29, 6.77], "O33": [6.33, 7.07, 10.01], "O52": [5.96, 4.63, 7.82], "O56": [10.34, 6.99, 8.31], "O65": [4.69, 6.24, 11.56], "Ag108": [8.55, 5.56, 8.92]}}, {"charge": "−3", "unpaired_electrons": 0, "carriers": "on or beside the defect", "lowest_of_the_charges_tried_at_fermi_levels": "above 2.64 eV", "formation_energy_in_r2scan_ev": 16.89, "correction_included_in_hse06_ev": 0.76, "bonds_of_the_added_Ag": "O at 2.20, O at 2.32, O at 2.33, O at 2.38, O at 2.51 Å", "unpaired_electrons_tried_in_either_method": [0, 2], "starts": {"HSE06": 1, "r²SCAN": 11}, "largest_force_ev_per_angstrom": 0.033, "relaxed_positions_of_atoms_that_moved_over_0.15_angstrom": {"O6": [9.2, 3.62, 9.28], "O12": [6.62, 4.57, 10.36], "O28": [3.59, 4.29, 6.78], "O33": [6.33, 7.09, 10.0], "O41": [8.66, 6.06, 11.14], "O50": [7.43, 7.04, 7.27], "O52": [5.97, 4.64, 7.82], "O54": [9.1, 4.99, 6.69], "O56": [10.35, 6.99, 8.3], "O65": [4.7, 6.24, 11.56], "Ag108": [8.41, 5.78, 8.97]}}]}